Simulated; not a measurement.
{"formula": "KNiRhBr6", "space_group": "P312", "property": "electric field gradients and quadrupole couplings", "method": {"name": "r²SCAN+U+rVV10 (U = 2.4 eV on Ni)", "program": "our DFT code", "known_error": "In our tests on 74 crystals, none a known magnet or with a U, 83 quadrupole couplings lay typically 10% from the measured ones, but small ones can be far off, and in four salts with nearly degenerate d orbitals Fe's Mössbauer splittings were mostly 1.6 to 3 times too large."}, "notes": ["The gradients are for atoms at rest. Vzz is the tensor's principal value of largest size. A coupling is the size of eQVzz/h, for the isotope's tabulated quadrupole moment Q (Stone, IAEA, INDC(NDS)-0833, 2021).", "The gradient at Ni is less sure than the known error says. In our repeats of gradients over 0.3 × 10²¹ V/m² that passed our other checks, our DFT code's and VASP's sizes differed by over a quarter at 17 of 48 sites of Ni and 12 of 44 of Ir, against 4% of all others.", "The gradients are those of the magnetic state, whose order, uneven filling of the orbitals or slight distortion can give a site a gradient or an asymmetry that the structure's symmetry forbids. Where it makes a site's atoms differ, the largest is given. An NQR line leaves out the hyperfine field of that order, which would split it.", "The remaining notes are on the crystal's structure and ground state.", "In our tests on five chlorides and bromides, the gap in r²SCAN with a U was up to 1.5 eV too narrow.", "r²SCAN+U+rVV10 can choose the wrong magnetic order, or give one to a crystal that really has none."], "caution": "Some of these results are doubtful; see the notes after them.", "structure": {"cell": {"a": 6.491, "c": 7.224}, "sites": [["K", "1a", 0, 0, 0], ["Ni", "1d", "1/3", "2/3", 0.5], ["Rh", "1f", "2/3", "1/3", 0.5], ["Br", "6l", 0.3661, 0.0068, 0.3027]], "relaxed_in": "r²SCAN+U+rVV10 (U = 2.4 eV on Ni)", "starting_structure": "a calculated one from the Alexandria database"}, "values": {"sites": {"K": {"Vzz_1e21_V_per_m2": -1.48, "asymmetry": 0.0, "isotope": "39K", "quadrupole_coupling_size_MHz": 2.16, "highest_NQR_line_MHz": 1.08}, "Ni": {"Vzz_1e21_V_per_m2": 0.49, "asymmetry": 0.0, "isotope": "61Ni", "quadrupole_coupling_size_MHz": 1.91, "highest_NQR_line_MHz": 0.953}, "Rh": {"Vzz_1e21_V_per_m2": 1.13, "asymmetry": 0.0}, "Br": {"Vzz_1e21_V_per_m2": 33.0, "asymmetry": 0.92, "Vzz_axis": "towards a neighbouring Rh", "isotope": "79Br", "quadrupole_coupling_size_MHz": 247, "highest_NQR_line_MHz": 140}}}, "ground_state": {"method": "r²SCAN+U+rVV10", "program": "our DFT code", "energy_above_hull_meV_per_atom": 39, "magnetic_order": "ferromagnetic", "kind_of_order_is_decided_in_this_method": false}, "notes_on_the_results": {"notes": ["By Löwdin's projections, Br's p orbital along the axis of Vzz holds 1.60 electrons, and the two across it 1.91 each on average. These counts move charge from anions to cations, so they compare only between sites with like neighbours, and to about 0.03 electron. In our tests such counts followed large changes of a gradient, but not always those of about 10%.", "Where the asymmetry is near 1, Vzz's sign and axis say little.", "The remaining notes are on the crystal's structure and ground state.", "The magnetic order is undecided, since the lowest states are too close to rank with confidence."]}, "run_times": {"this_property": ["Our DFT code, r²SCAN+U+rVV10 single point with electric field gradients (9 atoms, 192 k-points, spin-polarised): 33 s on 16 vCPUs (Intel Xeon).", "Our DFT code, r²SCAN+U+rVV10 single point (9 atoms, 192 k-points, spin-polarised): 33 s on 16 vCPUs (Intel Xeon).", "Together these used 18 vCPU-minutes."]}}